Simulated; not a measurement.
{"formula": "Tl2InCrBr6", "space_group": "P2_1/c", "property": "orbital make-up of the electronic states", "method": {"name": "r²SCAN+U+rVV10 (U = 1 eV on Cr), with Löwdin's projections of the states", "program": "our DFT code", "known_error": "In our tests on eleven compounds of Cr to Ni, VASP's U, which acts on other orbitals than our DFT code's, gave the d states 1 to 9 points more of the valence edge, in one made the lowest empty state another band's, and moved the d states' centre up by up to 0.4 eV and the anion's p down by up to 0.6 in the five where those were compared, while another choice of orbitals often changes a share by 10 to 60% of itself."}, "notes": ["Our DFT code projects the states on free atoms' orbitals, made orthogonal by Löwdin's method, and our own script averages over energy, so counts and shares are approximate.", "A shell's centre is the mean energy of the middle 80% of its filled states, over all its element's atoms, and its marks are the means around their 10% and 90% points. Its count includes its share of the bonds, so a formally empty shell has one too.", "Energies are from the valence-band top, and states are counted down to −17 eV. A shell may have gaps between its marks, so its centre is a mean and needn't be a level. Weight in a distant band can pull a mark far out, and the centre too.", "The U lowers the filled states of the shell that it acts on and raises the empty ones, so these figures depend on its size.", "The shares of the highest filled and the lowest empty state are means over any states that are degenerate with them. Those within 0.3 eV can differ, since a flatter band nearby can outweigh that state.", "The rest of the states lies in shells that aren't named, such as most elements' outer s, or in no orbital, as between the atoms. Most metals' empty p shells aren't projected on, so their neighbours' counts and shares take in part of that weight.", "These states are calculated without spin–orbit coupling, which would split Br 4p, In 5p and Tl 6p.", "The remaining notes are on the crystal's structure and ground state.", "In our tests on five chlorides and bromides, the gap in r²SCAN with a U was up to 1.5 eV too narrow.", "r²SCAN+U+rVV10 can choose the wrong magnetic order, or give one to a crystal that really has none."], "structure": {"cell": {"a": 7.125, "b": 8.075, "c": 12.756, "beta": 122.26}, "sites": [["Tl", "4e", 0.2112, 0.089, 0.7534], ["In", "2a", 0, 0, 0], ["Cr", "2d", 0.5, 0, 0.5], ["Br", "4e", 0.1613, 0.1598, 0.4611], ["Br", "4e", 0.2955, 0.7247, 0.4558], ["Br", "4e", 0.3685, 0.0213, 0.2721]], "relaxed_in": "r²SCAN+U+rVV10 (U = 1 eV on Cr)", "starting_structure": "a calculated one from the Alexandria database"}, "values": {"filled_shells": {"Tl 6s": {"electrons_per_atom": 2.0, "centre_eV": -4.41, "lower_mark_eV": -5.7, "upper_mark_eV": -1.5}, "Tl 6p": {"electrons_per_atom": 0.8, "centre_eV": null, "lower_mark_eV": null, "upper_mark_eV": -2.0}, "In 5s": {"electrons_per_atom": 1.8, "centre_eV": -2.81, "lower_mark_eV": -5.7, "upper_mark_eV": -0.3}, "In 5p": {"electrons_per_atom": 1.0, "centre_eV": null, "lower_mark_eV": null, "upper_mark_eV": -2.1}, "Cr 3d": {"electrons_per_atom": 4.6, "centre_eV": -3.08, "lower_mark_eV": -4.7, "upper_mark_eV": -1.4}, "Br 4p": {"electrons_per_atom": 5.4, "centre_eV": -2.89, "lower_mark_eV": -4.8, "upper_mark_eV": -1.6}}, "shares_within_0.3_eV_of_the_valence_band_top_percent": {"Br 4p": 46, "In 5s": 42, "Cr 3d": 5, "Tl 6p": 1, "Tl 6s": 1, "the rest": 4}, "shares_within_0.3_eV_of_the_conduction_band_bottom_percent": {"Cr 3d": 53, "Br 4p": 32, "In 5p": 5, "In 5s": 3, "Tl 6p": 1, "the rest": 6}, "shares_of_the_highest_filled_state_percent": {"Br 4p": 50, "In 5s": 45, "Tl 6s": 1, "Tl 6p": 1, "the rest": 3}, "shares_of_the_lowest_empty_state_percent": {"Cr 3d": 57, "Br 4p": 30, "In 5p": 5, "Tl 6p": 1, "Tl 6s": 1, "the rest": 6}}, "ground_state": {"method": "r²SCAN+U+rVV10", "program": "our DFT code", "energy_above_hull_meV_per_atom": 49, "magnetic_order": "antiferromagnetic"}, "notes_on_the_results": {"notes": ["Part of Tl 6p lies far down, among the s bands, which pull its lower mark down to −15.3 eV, and can pull its centre too, which comes out at −5.00 eV, so neither is given as a value.", "Part of In 5p lies far down, among the s bands, which pull its lower mark down to −15.2 eV, and can pull its centre too, which comes out at −5.99 eV, so neither is given as a value."]}, "run_times": {"this_property": ["Our DFT code, r²SCAN+U+rVV10 single point with density of states (40 atoms, 36 k-points, 200-point k-mesh for the density of states, spin-polarised): 10 min on 16 vCPUs (Intel Xeon)."]}}